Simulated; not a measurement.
{"formula": "Ca3SiO", "space_group": "Pnma", "property": "electronic permittivity and Born charges", "method": {"name": "HSE06 perturbation theory, with the ions held, on the structure from r²SCAN", "program": "dft", "known_error": "In our tests of HSE06 on 19 crystals without moments, the electronic permittivity was typically 2% from the measured one, and at worst 35% too low."}, "notes": ["The structure's stability wasn't tested in HSE06."], "caution": "Some of these results are doubtful; see the notes after them.", "values": {"electronic_permittivity": null, "refractive_index": null, "principal_refractive_indices": null, "birefringence": null, "reflectance_below_the_gap": null, "electronic_polarisability_Å3_per_formula_unit": null, "electronic_permittivity_tensor": null, "born_charges_e": null}, "structure": {"cell": {"a": 6.638, "b": 9.397, "c": 6.656}, "sites": [["Ca", "4c", -0.0017, 0.25, 0.0343], ["Ca", "8d", 0.2362, 0.5176, 0.2638], ["Si", "4c", 0.0056, 0.25, 0.5007], ["O", "4a", 0, 0, 0]], "relaxed_in": "r²SCAN", "starting_structure": "a measured one from the Crystallography Open Database"}, "ground_state": {"method": "r²SCAN", "program": "dft", "energy_above_hull_meV_per_atom": 0, "magnetic_order": "none"}, "notes_on_the_results": {"notes": ["The numbers that follow are only as calculated, and are too unsure to count as results. The response to a field didn't converge with the k-points of our usual mesh, and no finer one was run.", "Electronic permittivity ε∞, with the ions held: 9.81 along a, 10.03 along b and 10.11 along c, with a mean of 9.98. Well below the gap and above the vibrations, the mean gives a refractive index of 3.159, and the birefringence is 0.048.", "Born charges in e, as means over directions: Ca1 +2.35 (principal values +1.78, +2.61 and +2.65), Ca2 +2.36 (principal values +1.77, +2.63 and +2.67), Si −3.88, O −3.19.", "Where the gap without exact exchange is narrow or closed, as it is here, HSE06's electronic permittivity can be far off.", "The remaining notes are on the crystal's structure and ground state.", "In r²SCAN, a gap as narrow as this crystal's is often half the real one, or less."]}, "run_times": {"this_property": ["HSE06 single point (20 atoms, 24 k-points): 69 s on 16 vCPUs (AMD EPYC).", "HSE06 DFPT permittivity and Born charges with their ground state (20 atoms, 24 k-points): 57 min on 16 vCPUs (Intel Xeon).", "Together these used 16 vCPU-hours."]}}